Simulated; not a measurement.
{"formula": "Y3IrO7", "space_group": "P2_1/m", "property": "magnetic ground state among collinear orders", "method": {"name": "r²SCAN", "program": "dft", "known_error": "On insulators without a U in our tests, it told rightly whether a magnet has a net moment or is an antiferromagnet in 124 of 135, missed measured ordered moments by 0.4 μB on average, and gave an order to 9 of 22 that really have none."}, "notes": ["The moments are spins alone, and a site's is that within a sphere whose radius is about 0.4 of its atom's shortest bond. That holds only a third to three quarters of a 4d or 5d ion's spin.", "A label such as O4 counts that element's sites, in the structure's order.", "The values with spin–orbit coupling rest on a further run, with no atom moved and the spins started along c. All the others leave it out.", "The magnetic orders were compared without spin–orbit coupling, which is strong on Ir, and can change which is lowest."], "caution": "Some of these results are doubtful; see the notes after them.", "values": {"magnetic_order": "antiferromagnetic", "kind_of_order_is_decided_in_this_method": true, "net_moment_μB_per_formula_unit": 0.0, "site_moments_μB": {"Ir": [0.81, -0.81], "O4": [0.19, -0.19], "O5": [0.05, -0.05]}, "with_spin_orbit": {"sizes_of_spin_moments_μB": {"Ir": 0.72, "O": {"from": 0.0, "to": 0.18}}}, "without_it_on_the_same_k_points": {"sizes_of_spin_moments_μB": {"Ir": 0.81, "O": {"from": 0.0, "to": 0.19}}}, "list_of_orders_from_another_structure_or_filling": [{"order": "spins opposed in none of the Ir–Ir pairs at 3.67 Å and half at 6.37 Å", "energy_meV_per_magnetic_atom": -6.6}, {"order": "spins opposed in none of the Ir–Ir pairs at 3.67 Å and all at 6.37 Å", "energy_meV_per_magnetic_atom": -0.9}, {"order": "parallel spins", "energy_meV_per_magnetic_atom": 0}, {"order": "the ground state's order (spins opposed in all of the Ir–Ir pairs at 3.67 Å and half at 6.37 Å)", "energy_meV_per_magnetic_atom": 0.6}]}, "structure": {"cell": {"a": 6.305, "b": 7.321, "c": 6.463, "beta": 109.98}, "sites": [["Y", "2a", 0, 0, 0], ["Y", "2e", 0.0707, 0.25, 0.5175], ["Y", "2e", 0.5177, 0.25, 0.0635], ["Ir", "2d", 0.5, 0, 0.5], ["O", "2e", 0.1475, 0.25, 0.8776], ["O", "2e", 0.4071, 0.25, 0.3964], ["O", "2e", 0.8949, 0.25, 0.1604], ["O", "4f", 0.189, 0.5393, 0.4566], ["O", "4f", 0.4226, 0.5352, 0.1747]], "relaxed_in": "r²SCAN", "starting_structure": "a guess, made by putting other elements into another crystal's structure, and relaxing or resizing it with learned potentials"}, "ground_state": {"method": "r²SCAN", "program": "dft", "energy_above_hull_meV_per_atom": 11}, "notes_on_the_results": {"notes": ["By their coarse meshes of k-points, the list's energies can be several meV off.", "The runs in the list of orders had another structure, spin state or filling of the orbitals than the ground state, so their energies don't measure the coupling of its spins.", "The crystal's relaxation began in space group Cmcm with 22 atoms in the primitive cell, and didn't keep that symmetry.", "The crystal lies 11 meV per atom above another structure of this formula, one from Alexandria in space group Cmcm.", "Spins are opposed in all of the Ir–Ir pairs at 3.66 Å. The spins form alternating (120) layers, 3.1 Å apart.", "This is the lowest state found from ten collinear starts. The list's distances and energies, per Ir, are from rougher runs with fewer k-points, on the structure to which parallel spins first relaxed. With the two compared states relaxed and with the full k-points, this state lies 17.5 meV per Ir below parallel spins. The order that is lowest in the list has no final run to set against this one, so the pattern of the opposed spins is in doubt. The list leaves out further states, from +2.9 up. In the list, the states at −6.6, −0.9 and 0 are metals.", "This order ends lower than in the list, after a relaxation that strains the crystal by up to 1.5% and shifts atoms by up to 0.12 Å.", "Parallel spins gain 31 meV per Ir by a distortion that changes the crystal's symmetry, to which an opposed order led, and the comparison allows for that.", "Without a U, the gap in r²SCAN of a compound with moments on an open d shell can be several times too narrow.", "By the formula's charges, its Ir has four 5d electrons, and in an octahedron spin–orbit coupling usually leaves such an ion with no moment (J = 0). So the real crystal may well have no moments on Ir, and no order of them. In our tests K₂OsBr₆ and Ba₂YIrO₆ kept their moments even with the coupling, though both are really non-magnetic (Warzanowski et al., doi:10.1103/PhysRevB.108.125120, 2023; and Hammerath et al., arXiv:1707.06027, 2017)."]}}